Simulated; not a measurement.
{"formula": "Sr2PtGe", "space_group": "P2_1/m", "property": "surface energy and work function", "of": {"face": "(0 0 1)", "termination": "Sr, with Pt at 1.30 Å beneath it as cut"}, "method": {"name": "r²SCAN on a slab", "program": "dft", "known_error": "In our r²SCAN tests, work functions were 0.2 eV too low on average and up to 0.7 (37 faces of 16 crystals), and five elements' mean surface energies within 21% of measurement; compounds' are untested."}, "notes": ["The surface stress is rough: in our test on one face of a metal, it went from 0.8 to 1.9 N/m with the mesh and the thickness.", "The slab is bare and stoichiometric. A learned potential (PET-OMat) chose its cut and starting positions, from which r²SCAN relaxed it. A reconstruction may have been missed, and no other thickness was tried.", "The values leave out spin–orbit coupling."], "caution": "Some of these results are doubtful; see the notes after them.", "values": {"surface_energy_J_per_m2": 0.72, "work_function_eV": 1.86, "tensile_surface_stress_averaged_over_directions_N_per_m": 0.9, "outer_atoms_move_out_from_slab_middle_A": {"Sr": -0.14}}, "structure": {"cell": {"a": 5.727, "b": 4.621, "c": 8.797, "beta": 101.54}, "sites": [["Sr", "2e", 0.2117, 0.25, 0.4303], ["Sr", "2e", 0.7238, 0.25, 0.9238], ["Pt", "2e", 0.1795, 0.25, 0.7726], ["Ge", "2e", 0.6768, 0.25, 0.2704]], "relaxed_in": "r²SCAN", "starting_structure": "a calculated one from the Alexandria database", "slab": {"atoms": 16, "thickness_A": 17.2, "surface_cell": {"a": 4.62, "b": 5.73, "gamma": 90.0}}}, "ground_state": {"method": "r²SCAN", "program": "dft", "energy_above_hull_meV_per_atom": 21, "magnetic_order": "none"}, "notes_on_the_results": {"notes": ["Those differ slightly, which adds to the error of any difference between the runs, and can by itself fail a check.", "The cut breaks 15.1 Sr–Pt (3.49 Å), 15.1 Sr–Sr (3.88 to 3.93 Å) and 7.6 Sr–Ge (3.11 Å) bonds per nm², for the two new faces together.", "Another cut of this face gives 0.76 J/m²."]}, "run_times": {"this_property": ["The learned potential PET-OMat, first guess at the structure, which DFT may not use (8 atoms): 8 s on 4 vCPUs (Intel Xeon).", "The learned potential PET-OMat, screening and relaxations of candidate slabs, 3 runs (at most 112 atoms): from 28 s (1 face) to 96 s (14 faces) on 16 vCPUs (Intel Xeon), summing to 2.6 min.", "r²SCAN relaxation in a fixed cell, 5 runs (cell with vacuum): from 33 s (16 atoms, 56 k-points, 5 steps) to 3.4 min (40 atoms, 16 k-points, 13 steps) on 16 vCPUs (Intel Xeon), summing to 8.8 min.", "r²SCAN single point (24 atoms, 72 k-points, cell with vacuum): 2.0 min on 16 vCPUs (Intel Xeon).", "r²SCAN single point, 7 runs: from 16 s (8 atoms, 1,008 k-points) to 2.1 min (40 atoms, 36 k-points, cell with vacuum) on 16 vCPUs, summing to 6.2 min.", "Together these used 5.2 vCPU-hours.", "These runs were for 5 cuts of its faces together."]}}